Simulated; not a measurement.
{"formula": "TmAgSe2", "space_group": "P2_12_12_1", "property": "point defect", "of": {"defect": "Fe on Tm's site"}, "method": {"name": "HSE06 supercell at one k-point, with the atoms held where r²SCAN left them after a search in PBEsol, and corrected for its size", "program": "VASP 6.6.1, with our DFT code for the band gap and the permittivities, and pydefect 0.10.1 for the correction", "known_error": "Twelve levels of V to Ni in five semiconductors, none an oxide or halide, lay 0.2 eV too near the valence band on average and up to 0.75."}, "notes": ["Charges from +3 to −3 were calculated, in a supercell of 64 atoms whose images lie 10.8 Å apart. There, at one mean-value k-point, away from Γ, VASP relaxed 38 defect structures with PBEsol, and then, with r²SCAN, the best at each charge that the defect held. A relaxation stops, often at its first step in the second functional, once it is predicted to gain under 4 meV more in the first or 8 meV in the second, and that gain is counted. One that runs out of steps may have up to 50 meV left. The size correction (after Kumagai and Oba) uses a static permittivity of 14.7 to 17.6 by axis.", "Where Fe has a partly filled d or f shell, its levels are less sure, since its structures and spins come from semilocal functionals, and a hybrid too can misplace such a shell.", "Only the nearest neighbours are listed, so longer bonds may be left out.", "The remaining notes are on the crystal's structure and ground state.", "Tm is calculated as trivalent, with its 4f electrons held in the core, so their moment and levels are left out. Its PAW file is pslibrary's, regenerated with an added f projector that was set by agreement with VASP.", "Tm's empty 4f level may really lie below the conduction band, and narrow the gap.", "r²SCAN puts Cu's and Ag's filled d levels too high, so such a compound's gap is typically 0.6 to 1.1 eV too narrow, and can close."], "structure": {"cell": {"a": 4.169, "b": 6.803, "c": 13.614}, "sites": [["Ag", "4a", 0.0122, 0.208, 0.3761], ["Tm", "4a", 0.2275, 0.7098, 0.3715], ["Se", "4a", 0.2271, 0.585, 0.7258], ["Se", "4a", 0.2324, 0.9846, 0.5276]], "relaxed_in": "r²SCAN", "starting_structure": "a calculated one from the Materials Project"}, "values": {"host_band_gap_eV": 2.05, "stable_charges": [0, -1], "transition_levels": [{"charges": "0/-1", "above_valence_band_eV": 0.1, "below_conduction_band_eV": 1.95}]}, "ground_state": {"method": "r²SCAN", "program": "our DFT code", "energy_above_hull_meV_per_atom": 5, "magnetic_order_without_4f_moments": "none"}, "notes_on_the_results": {"notes": ["VASP then ran HSE06 on six of the defect's structures and on the perfect cell, with the atoms held. Those are the states that were stable in r²SCAN or might become so, with any other spin that lay lowest in PBEsol but that neither of the two could hold, and the hybrid hasn't tested any other charge. The valence-band top is the perfect cell's highest level, moved by r²SCAN's step from its k-point to the true top, and the gap of 2.1 eV is HSE06's by our DFT code. The 4f electrons of Tm are held in the core, so any band edge, level or trapping that they would bring is left out.", "As the Fermi level rises through the gap, the defect's charge goes from 0 to −1. (0/−1) lies 0.10 eV above the valence-band top and 1.95 eV below the conduction-band bottom. No positive state was found to be stable in the gap.", "Counting from the valence-band top, the study from r²SCAN's energies, in the same gap, has (0/−1) at 0.56 eV; (−1/−2) at 1.77 eV.", "At a charge of −1, with four unpaired electrons and 94% of the atoms' spin on one Fe, it has 6 Se at 2.62 to 2.97 Å, where Tm had 6 Se at 2.81 to 2.84 Å. At a charge of 0, with five unpaired electrons and 84% of the atoms' spin on one Fe, it has 5 Se at 2.46 to 2.70 Å, where Tm had 6 Se at 2.81 to 2.84 Å (of which 1 Se is now 3.25 Å away), and lies 0.4 Å off the site.", "In HSE06 some of the charge is in a band at a charge of +2 and +1, so those are left out.", "The remaining notes are on the crystal's structure and ground state.", "The crystal lies 5 meV per atom above another structure of this formula, one built by analogy with a form of TmAgTe₂, in space group P-42_1m."]}, "run_times": {"this_property": ["Our DFT code, r²SCAN single point (16 atoms, 24 k-points): 23 s on 4 vCPUs (AMD EPYC).", "Our DFT code, HSE06 single point with band energies (16 atoms, 24 k-points, bands at 2 k-points): 3.6 min on 16 vCPUs (AMD EPYC).", "Our DFT code, r²SCAN single point with band energies (16 atoms, 64 k-points, bands at 4 k-points): 29 s on 4 vCPUs (AMD EPYC).", "Our DFT code, r²SCAN DFPT Γ-point phonons, permittivity and Born charges with their ground state (16 atoms, 48 k-points, 960-point k-mesh for the field's response in a reduced basis): 4.7 min on one H100 GPU.", "pydefect, finite-size charge corrections, 47 runs: 2 to 3 s each on 4 vCPUs, summing to 1.8 min.", "Its runs, timed or not, include those on the perfect crystal, and the semilocal search for the defect's structures."]}}